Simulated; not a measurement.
{"formula": "C3H6ClNO", "space_group": "P2_1/c", "property": "electric field gradients and quadrupole couplings", "method": {"name": "r²SCAN+rVV10", "program": "dft", "known_error": "In our tests on 74 crystals, 83 quadrupole couplings of various elements lay typically 10% from the measured ones, and within 25% four times in five, though small ones can be far off."}, "notes": ["The gradients are for atoms at rest. Vzz is the tensor's principal value of largest size. A coupling is the size of eQVzz/h, for the isotope's tabulated quadrupole moment Q (Stone, IAEA, INDC(NDS)-0833, 2021). A site's number counts its element's sites in the structure's order.", "Our tests had no ²H, and no ¹⁴N in a molecule. Where water or a CH₃, NH₃ or NH₄ group turns, a measured coupling is an average, and can be far smaller.", "The remaining notes are on the crystal's structure and ground state.", "In a crystal of molecules, the gap in r²SCAN+rVV10 was typically 35 to 45% narrower than by G₀W₀ in our tests."], "caution": "The crystal's structure or ground state is in some doubt; see the notes after the results.", "values": {"sites": {"C1": {"Vzz_1e21_V_per_m2": 5.03, "asymmetry": 0.27}, "C2": {"Vzz_1e21_V_per_m2": -0.74, "asymmetry": 0.79}, "C3": {"Vzz_1e21_V_per_m2": 3.94, "asymmetry": 0.34}, "H1": {"Vzz_1e21_V_per_m2": 2.7, "asymmetry": 0.05, "isotope": "2H", "quadrupole_coupling_size_MHz": 0.186, "highest_NQR_line_MHz": 0.142}, "H2": {"Vzz_1e21_V_per_m2": 2.73, "asymmetry": 0.06, "isotope": "2H", "quadrupole_coupling_size_MHz": 0.189, "highest_NQR_line_MHz": 0.145}, "H3": {"Vzz_1e21_V_per_m2": 2.72, "asymmetry": 0.05, "isotope": "2H", "quadrupole_coupling_size_MHz": 0.188, "highest_NQR_line_MHz": 0.143}, "H4": {"Vzz_1e21_V_per_m2": 2.67, "asymmetry": 0.01, "isotope": "2H", "quadrupole_coupling_size_MHz": 0.185, "highest_NQR_line_MHz": 0.139}, "H5": {"Vzz_1e21_V_per_m2": 3.05, "asymmetry": 0.18, "isotope": "2H", "quadrupole_coupling_size_MHz": 0.211, "highest_NQR_line_MHz": 0.168}, "H6": {"Vzz_1e21_V_per_m2": 2.87, "asymmetry": 0.18, "isotope": "2H", "quadrupole_coupling_size_MHz": 0.198, "highest_NQR_line_MHz": 0.158}, "O": {"Vzz_1e21_V_per_m2": -12.7, "asymmetry": 0.63, "isotope": "17O", "quadrupole_coupling_size_MHz": 7.89, "highest_NQR_line_MHz": 2.22}, "N": {"Vzz_1e21_V_per_m2": -5.14, "asymmetry": 0.42, "isotope": "14N", "quadrupole_coupling_size_MHz": 2.54, "highest_NQR_line_MHz": 2.17}, "Cl": {"Vzz_1e21_V_per_m2": 33.7, "asymmetry": 0.0, "Vzz_axis": "towards a neighbouring C", "isotope": "35Cl", "quadrupole_coupling_size_MHz": 66.5, "highest_NQR_line_MHz": 33.2}}}, "structure": {"cell": {"a": 6.554, "b": 8.093, "c": 9.057, "beta": 102.72}, "sites": [["C", "4e", 0.0297, 0.1316, 0.3016], ["C", "4e", 0.2402, 0.1156, 0.4091], ["C", "4e", 0.3495, 0.2196, 0.9409], ["H", "4e", 0.0491, 0.5134, 0.2232], ["H", "4e", 0.0406, 0.1916, 0.1962], ["H", "4e", 0.2266, 0.0548, 0.5141], ["H", "4e", 0.337, 0.0356, 0.3542], ["H", "4e", 0.4141, 0.2632, 0.1686], ["H", "4e", 0.4875, 0.5763, 0.3874], ["O", "4e", 0.3595, 0.1238, 0.8344], ["N", "4e", 0.4336, 0.1852, 0.0843], ["Cl", "4e", 0.1437, 0.7404, 0.6162]], "relaxed_in": "r²SCAN+rVV10", "starting_structure": "a measured one from the Crystallography Open Database"}, "ground_state": {"method": "r²SCAN+rVV10", "program": "dft", "energy_above_hull_meV_per_atom": 199, "magnetic_order": "none"}, "notes_on_the_results": {"notes": ["Among the atoms of Cl, Vzz lies along 2 different directions.", "By Löwdin's projections, Cl's p orbital along the axis of Vzz holds 1.31 electrons, and the two across it 1.96 each on average. These counts move charge from anions to cations, so they compare only between sites with like neighbours, and to about 0.03 electron. In our tests such counts followed large changes of a gradient, but not always those of about 10%.", "The remaining notes are on the crystal's structure and ground state.", "Its volume ends 7% smaller than in the measured structure from which it began. The calculation leaves out thermal and zero-point expansion.", "Learned potentials relaxed some other structures of this formula and put them higher, and DFT didn't calculate them, so one may still be lower."]}, "run_times": {"this_property": ["r²SCAN+rVV10 single point with electric field gradients (48 atoms, 90 k-points): 16 s on 16 vCPUs (AMD EPYC).", "r²SCAN+rVV10 single point (48 atoms, 90 k-points): 22 s on 16 vCPUs (AMD EPYC).", "Together these used 10 vCPU-minutes."]}}